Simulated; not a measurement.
{"formula": "BaCeCu2Cl8", "space_group": "P-3", "property": "relaxed structure and formation energy", "method": {"name": "r²SCAN+rVV10", "program": "dft", "known_error": "On compounds with a large volume per atom in our tests, it missed measured formation enthalpies by 0.06 eV per atom and volumes by 1.7% on average. Its competing phases and elements may have used any of our builds. Put on one zero, their energies agreed within 0.13 meV per atom in nine of ten, but about one magnetic run in fifty ended in another state."}, "notes": ["A learned potential took the relaxation's first steps, and DFT finished it. No distortion of lower symmetry was looked for, except any that an order of spins or orbitals brings, so the crystal may be unstable against one.", "The hull is built from a list of measured and predicted phases of these elements, in the same method. Most of those were relaxed by a learned potential and then loosely by DFT, which in a few left the potential's cell as it was.", "In our tests the cohesive energies of 22 transition metals missed by 0.4 eV per atom on average, and a compound carries its elements' errors in proportion.", "A label such as Cl1 counts that element's sites, in the structure's order.", "The formation energy is relative to bcc Ba, fcc Ce, fcc Cu and Cl₂ molecules.", "Our list of phases has no other structure of this formula, so none was compared.", "r²SCAN binds monovalent Cu in halides too weakly against divalent Cu and the metal, by 0.3 to 0.5 eV for each Cu atom in our tests against measurement. So it makes the real CuCl, CuBr and CuI unstable, and halides with less Cu too stable.", "r²SCAN+rVV10 puts Cu's and Ag's filled d levels too high, so such a compound's gap is typically 1 to 2 eV too narrow, and can close."], "caution": "Some of these results are doubtful; see the notes after them.", "structure": {"cell": {"a": 6.136, "c": 9.276}, "sites": [["Ba", "1a", 0, 0, 0], ["Ce", "1b", 0, 0, 0.5], ["Cu", "2d", "1/3", "2/3", 0.2326], ["Cl", "2d", "1/3", "2/3", 0.9933], ["Cl", "6g", 0.0174, 0.337, 0.6854]], "relaxed_in": "r²SCAN+rVV10", "before_relaxation": {"source": "a calculated one from the Alexandria database", "space_group": "P-3", "cell": {"a": 6.299, "c": 9.434}, "sites": [["Ba", "1a", 0, 0, 0], ["Ce", "1b", 0, 0, 0.5], ["Cu", "2d", "1/3", "2/3", 0.2372], ["Cl", "2d", "1/3", "2/3", 0.9997], ["Cl", "6g", 0.0091, 0.3265, 0.6839]]}}, "values": {"formation_energy_eV_per_atom": -1.884, "energy_above_hull_meV_per_atom": 104, "cohesive_energy_eV_per_atom": 4.0, "band_gap_eV": 0.53, "gap_is_direct": true, "least_direct_gap_eV": 0.53, "density_g_per_cm3": 3.78, "volume_Å3_per_atom": 25.2, "magnetic_order": "none", "dimensions_of_bonding": 3, "is_polar": false, "nearest_neighbours_Å": {"Cu–Cl": 2.22, "Ce–Cl": 2.65, "Ba–Cl": 3.54}, "neighbours": {"Ba": "12 Cl (6 at 3.54 and 6 at 3.55 Å) [BaCl₁₂ cuboctahedron]", "Ce": "6 Cl at 2.65 Å [CeCl₆ octahedron, angles 82 to 98°]", "Cu": "4 Cl (1 at 2.22 and 3 at 2.27 Å) [CuCl₄ tetrahedron]", "Cl1": "1 Cu at 2.22 Å and 3 Ba at 3.54 Å", "Cl2": "1 Cu at 2.27 Å, 1 Ce at 2.65 Å and 1 Ba at 3.55 Å"}, "lowest_mixture_of_other_formulas": [{"formula": "BaCeCl5", "space_group": "C2/c", "share_of_atoms": 0.583, "formation_energy_eV_per_atom": -2.874, "structure_is_by_analogy": true}, {"formula": "Cu3Cl4", "space_group": "I-42m", "share_of_atoms": 0.292, "formation_energy_eV_per_atom": -0.725, "structure_is_from": "OQMD"}, {"formula": "CuCl2", "space_group": "C2/m", "share_of_atoms": 0.125, "formation_energy_eV_per_atom": -0.804, "structure_is_from": "the Materials Project"}], "energy_above_that_mixture_meV_per_atom": 104}, "notes_on_the_results": {"notes": ["With a gap as narrow as this crystal's, r²SCAN+rVV10 can put the wrong valley lowest, as it does in Ge.", "Through its 12 Cl, Ba shares faces with 2 Ce, and edges with 6 Ba and 6 Cu. Through its 6 Cl, Ce shares faces with 2 Ba, and corners with 6 Cu. Through its 4 Cl, Cu shares edges with 3 Ba, and corners with 3 Ce.", "No lower state came from starting with parallel or opposed spins.", "The band gap is direct, at L. The conduction bands are as low at a point near k = (0.33, 0.33, 0.34), to within 0.01 eV. Here k is in the reciprocal axes of the conventional cell."]}, "run_times": {"relaxation_and_ground_state": ["The learned potential PET-MAD, first guess at the structure, which DFT may not use (12 atoms): 16 s on 4 vCPUs (AMD EPYC).", "r²SCAN+rVV10 single point, 3 runs (12 atoms): from 19 s (72 k-points, light settings) to 33 s (144 k-points) on 4 vCPUs (Intel Xeon), summing to 75 s.", "r²SCAN+rVV10 single point (12 atoms, 72 k-points, spin-polarised, light settings): 11 s on 16 vCPUs (Intel Xeon).", "r²SCAN+rVV10 relaxation (12 atoms, 72 k-points, 5 steps): 11 s on 16 vCPUs (Intel Xeon).", "r²SCAN+rVV10 single point with band energies, 2 runs (12 atoms, 81 k-points): 10 s (bands at 31 k-points) and 12 s (bands at 90 k-points) on 16 vCPUs (Intel Xeon).", "Together these used 18 vCPU-minutes."]}}